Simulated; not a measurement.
{"property": "capture of carriers at a defect's level", "host": "zinc-blende BAs", "formula": "BAs", "space_group": "F-43m", "defect": "a vacancy of As", "symbol": "v_As", "level": "(+1/0)", "series": ["Capture at the levels of v_As in zinc-blende BAs", "Capture at the (+1/0) level of v_As in zinc-blende BAs, alone and with a neighbouring defect", "Capture at the (+1/0) level of defects on a site of As in zinc-blende BAs", "Capture at the (+1/0) level of a vacancy on an anion's site, in several hosts"], "method": "Every value is calculated by DFT, and not measured, in our plane-wave PAW DFT code. Each is under its method's name: the screened hybrid HSE06; DD-r²SCAN, which is r²SCAN with a share of 1/ε∞ = 0.107 of unscreened exact exchange; the middle-range hybrid HISS; or plain r²SCAN, whose gap is too narrow. The cell has 216 sites, on r²SCAN's lattice, with a shifted 2×2×2 k-mesh and smooth cutoffs centred on 300 eV (HSE06 and HISS) and 360 eV (DD-r²SCAN and r²SCAN). The defect's runs and the band edges take large frozen cores for As. Each charge's start came from a search of many sites, shapes and spins in r²SCAN and HSE06, on an earlier build. HSE06 relaxed those starts. To find two states that a downhill path joins, one charge's structure is then given the other charge and relaxed. Each method relaxed both states at those spins, and followed each along the line through the minima, with closed shells kept unpolarised. Lower electronic states were searched for at both minima's structures, and not at the other points. The points take a looser SCF tolerance than the default, which moved a test's energy by under 0.2 meV. Where the carrier leaves its orbital on the defect, the difference of the two curves is extended as a straight line. Levels have Kumagai and Oba's correction (Phys. Rev. B 89, 195205), and count from that method's own band edges. The ions beyond the cell are added, as a second vibration that a point charge displaces, to the relaxation energies, Huang–Rhys factors, light, barriers and cross-sections. Cross-sections follow Alkauskas, Yan and Van de Walle (Phys. Rev. B 90, 075202), on each method's anharmonic curves. All take HSE06's electron–phonon coupling with the bands within 26 meV of the edge, uncorrected for the cell's charge, and a point charge's Sommerfeld factor at HSE06's harmonic mean mass. That analysis is by our own code. There is no spin–orbit coupling, dispersion term, vibrational entropy or narrowing of the gap by vibrations.", "lab_check": {"result": "This kind missed most of the marks that were set before it was compared with measurements. Only its levels passed. The figures are HSE06's, mostly for Si, Ge and GaN, and no gate oxide or silicon nitride was checked.", "levels": "Passed in HSE06 and DD-r²SCAN, and missed in the other two. 55 of 57 were found, and missed by 0.13 eV on average (10% of the gap), and by up to 0.67. DD-r²SCAN's missed by 0.13, HISS's by 0.18 and r²SCAN's by 0.28. Differences within a host missed by 0.14 eV, which is 90% of their mean size, though those over 0.2 eV had the right sign in 93% of pairs. The only three in oxides (Ga₂O₃ and ZnO) were all about 0.4 eV too shallow (34 to 71% of their depth). HSE06's gaps of GaN and AlN are 8% too narrow, and the other hybrids' 5 to 16% too wide. Oxides' gaps may be further off.", "relaxation_energies": "Missed. 20 were too large by 0.17 eV on average (53% of the measured mean), as an offset and not a factor, and the other hybrids' were larger still. In GaN about 0.07 eV of that comes from how the measured ones are defined. Changes within a host were good to 28%, and those over 0.1 eV had the right sign in 96% of pairs. Ten phonon energies were 37% too low, largely as they leave out the ions beyond the cell.", "light": "Missed. All 16 energies were too low, by 0.45 eV on average (17%; DD-r²SCAN's missed by 12% and HISS's by 11%) and by up to 1.3 in ZnO, though changes over 0.2 eV within a host all had the right sign. Ten widths in GaN were within 11% on average, but their order was unreliable.", "cross_sections": "Missed badly. 30 of 44 got a value. The 16 that release under three times their relaxation energy were off by a median factor of 10, and by up to 10⁵. The other 14 were off by a median factor of about 6,000, and by up to 10¹⁰ or more, nearly all too low, as were all 7 at attractive centres.", "barriers": "Missed. The cross-sections' own had a value for only 11, which missed by 0.02 eV on average, or as much as their size. Of the 16 classical barriers on the curves, 8 were under 0.1 eV, and the rest were 0.12 to 2.3 eV. So a high barrier or a small cross-section here doesn't show that the real capture is slow."}, "known_error": "A random sample, of 69 levels of 25 defects, was repeated in HSE06 in a cell about twice as large, at one k-point. In gaps over 2 eV the levels moved by 0.3% of the gap on average, the relaxation energies by 1.5% of their mean and the barriers by 5% of theirs. In narrower gaps those were 1.3%, 7% and 27%, the last mostly in a few cases. Cross-sections typically moved under twofold, but at worst by over 10⁵ (in Ge). By the later, fuller set of those repeats, about one in nine distances between the minima, and one in seven Huang–Rhys factors, moved by 10% or more. Searching 26 crossings in all coordinates changed their barriers by about 20% of their mean, and lowered 5 by over 0.1 eV. In a small cell, VASP's HSE06 repeated 172 sums of the two relaxation energies to 0.3% of their mean in the wider gaps, and to 0.5% in the narrower. In one more it ended in another electronic state, and was 55% higher. A barrier that rests on an extended curve is rough. Searching 61 defects again, with three times the random moves, found a lower state at 7 of their 183 stable charges (4%).", "definitions": "Q is the mass-weighted distance along the straight line from the higher charge's minimum (x = 0) to the lower's (x = 1). A charge's relaxation energy is its energy at the other's structure above its own minimum. Its phonon energy is from the cell's curvature along Q about that minimum, and its Huang–Rhys factor counts the phonons in its relaxation. A barrier on the curves is the least classical energy at which the two states meet, with the carrier at its band's edge. Tunnelling or a crossing off the line can make a real activation energy far lower, and a repulsive centre's field adds to it. Marcus's is (released − λ)²/4λ, for the mean relaxation energy λ, where the two are within twofold. A capture is inverted if it releases more than the final charge's relaxation energy. Light's energies are vertical ones, between the level and that band's edge. They're given where they lie in the gap and both charges keep the carrier on the defect, and don't show that it glows. A width is at half height, for a Gaussian. It takes one vibration along the line for all those in the cell, and so is narrower than they would give wherever soft and stiff ones both take part. A cross-section is for direct capture by many phonons alone, into one final structure, and is the coefficient over √(3kT/m), with the density-of-states mass. It leaves out capture through excited or hydrogen-like states, other vibrations, Auger capture and light, so a real one can be far larger. The carrier is taken to be in its band, though many oxides trap holes by themselves. A host's atom between the sites, with an empty site beside it, has sometimes just swung aside by about 1 Å, with its bonds whole. A small v is a vacancy.", "notes_with_values_in_HSE06_unless_they_name_another_method": ["Some of these results are doubtful; see the notes after them."], "band_gap_eV": {"HSE06": 1.83, "DD-r²SCAN": 1.88, "HISS": 2.15, "r²SCAN": 1.38}, "level_above_valence_band_eV": {"HSE06": 0.86, "DD-r²SCAN": 0.69, "HISS": 0.94, "r²SCAN": 0.5}, "distance_between_the_minima_u½Å": {"HSE06": 0.83, "DD-r²SCAN": 0.78, "HISS": 0.82, "r²SCAN": 0.77}, "longest_move_of_an_atom_Å": {"HSE06": 0.05, "DD-r²SCAN": 0.04, "HISS": 0.05, "r²SCAN": 0.04}, "states": [{"charge": 1, "net_spin_μB": 0, "structure_in_HSE06": "A 4-fold site of As is empty.", "relaxation_energy_eV": {"HSE06": 0.07, "DD-r²SCAN": 0.06, "HISS": 0.08, "r²SCAN": 0.06}, "phonon_energy_meV": {"HSE06": 28, "DD-r²SCAN": 29, "HISS": 31, "r²SCAN": 28}, "Huang_Rhys_factor": {"HSE06": 2.4, "DD-r²SCAN": 2.1, "HISS": 2.5, "r²SCAN": 2.0}}, {"charge": 0, "net_spin_μB": 1, "structure_in_HSE06": "A 4-fold site of As is empty.", "relaxation_energy_eV": {"HSE06": 0.06, "DD-r²SCAN": 0.06, "HISS": 0.07, "r²SCAN": 0.06}, "phonon_energy_meV": {"HSE06": 28, "DD-r²SCAN": 29, "HISS": 31, "r²SCAN": 28}, "Huang_Rhys_factor": {"HSE06": 2.3, "DD-r²SCAN": 2.1, "HISS": 2.4, "r²SCAN": 2.0}}], "electron_capture": {"reaction": "v_As(+1) + e⁻ → v_As(0)", "centre": "attractive", "energy_released_eV": {"HSE06": 0.96, "DD-r²SCAN": 1.19, "HISS": 1.21, "r²SCAN": 0.88}, "barrier_rests_on_an_extended_curve_in": "HSE06, DD-r²SCAN, HISS and r²SCAN", "barrier_on_the_curves_eV": {"HSE06": "over 2.5", "DD-r²SCAN": "over 2.5", "HISS": "over 2.5", "r²SCAN": "over 2.5"}, "Marcus's_barrier_eV": {"HSE06": "over 2.5", "DD-r²SCAN": "over 2.5", "HISS": "over 2.5", "r²SCAN": "over 2.5"}, "emitted_light_eV": {"HSE06": 0.9, "DD-r²SCAN": 1.13, "HISS": 1.13, "r²SCAN": 0.82}, "its_width_at_0_K_eV": {"HSE06": 0.1, "DD-r²SCAN": 0.1, "HISS": 0.11, "r²SCAN": 0.09}, "absorbed_light_that_frees_the_carrier_eV": {"HSE06": 1.03, "DD-r²SCAN": 1.25, "HISS": 1.28, "r²SCAN": 0.94}, "doubts_on_the_cross_section": "In HSE06 the capture releases over three times its relaxation energy, where one vibration gives far too little, and other routes usually take over. An attractive centre often captures much faster through its hydrogen-like states.", "direct_multiphonon_cross_section_at_300_K_cm²": {"HSE06": "under 1e-24", "DD-r²SCAN": "under 1e-24", "HISS": "under 1e-24", "r²SCAN": "under 1e-24"}, "in_HSE06": {"coupling_eV_per_u½Å": 0.008, "coupling_taken_at": "v_As(0)", "Sommerfeld_factor_at_300_K": 9.2}}, "hole_capture": {"reaction": "v_As(0) + h⁺ → v_As(+1)", "centre": "neutral", "energy_released_eV": {"HSE06": 0.86, "DD-r²SCAN": 0.69, "HISS": 0.94, "r²SCAN": 0.5}, "barrier_on_the_curves_eV": {"HSE06": 2.09, "DD-r²SCAN": 1.46, "HISS": "over 2.5", "r²SCAN": 0.74}, "Marcus's_barrier_eV": {"HSE06": 2.41, "DD-r²SCAN": 1.57, "HISS": "over 2.5", "r²SCAN": 0.83}, "emitted_light_eV": {"HSE06": 0.79, "DD-r²SCAN": 0.63, "HISS": 0.87, "r²SCAN": 0.44}, "its_width_at_0_K_eV": {"HSE06": 0.1, "DD-r²SCAN": 0.1, "HISS": 0.12, "r²SCAN": 0.1}, "absorbed_light_that_frees_the_carrier_eV": {"HSE06": 0.93, "DD-r²SCAN": 0.75, "HISS": 1.02, "r²SCAN": 0.55}, "doubts_on_the_cross_section": "In HSE06 the capture releases over three times its relaxation energy, where one vibration gives far too little, and other routes usually take over. The coupling is that of one of several orbitals of nearly the same energy, so the carrier's own may differ.", "direct_multiphonon_cross_section_at_300_K_cm²": {"HSE06": "under 1e-24", "DD-r²SCAN": "under 1e-24", "HISS": "under 1e-24", "r²SCAN": 5.4e-22}, "in_HSE06": {"coupling_eV_per_u½Å": 0.0071, "coupling_taken_at": "v_As(+1)", "Sommerfeld_factor_at_300_K": 1.0}}, "agreement_between_methods": {"the_level_lies": {"in the gap's lower half": "HSE06, DD-r²SCAN, HISS and r²SCAN"}, "the_lower_barrier_on_the_curves_is": {"the hole's": "HSE06, DD-r²SCAN and r²SCAN", "neither, within 0.05 eV or both too high": "HISS"}, "the_electron's_capture_is": {"inverted": "HSE06, DD-r²SCAN, HISS and r²SCAN"}, "the_hole's_capture_is": {"inverted": "HSE06, DD-r²SCAN, HISS and r²SCAN"}, "range_of_λ_among_the_hybrids_as_percent_of_its_mean": 18}, "atoms_in_HSE06": {"orbital_that_takes_the_carrier": "By Löwdin's projections at x = 0.5 and one k-point, which can make like atoms differ, it has 39% on B2 (mostly p) and 30% on B4 (mostly p), and 5% on the half of the atoms that is furthest from the defect.", "bonds_and_near_distances_that_change_most_Å_from_+1_to_0": ["B3–B4 3.638 → 3.583", "B3–B2 3.636 → 3.582", "B3–B1 3.635 → 3.583", "As2–B6 2.096 → 2.073", "B5–As1 2.096 → 2.073", "B2–As1 2.027 → 2.008", "B4–As2 2.027 → 2.008", "B6–As4 2.074 → 2.062", "B5–As3 2.074 → 2.062"], "shortest_distances_between_a_vacancy's_neighbours_Å": ["B–B 3.63 → 3.58 (3.38 in the perfect crystal)", "B–B 3.64 → 3.58 (3.38 in the perfect crystal)", "B–B 3.64 → 3.58 (3.38 in the perfect crystal)", "B–B 3.64 → 3.58 (3.38 in the perfect crystal)", "B–B 3.64 → 3.58 (3.38 in the perfect crystal)", "B–B 3.64 → 3.63 (3.38 in the perfect crystal)"], "columns": "atom | place at x = 0, in Å from the defect's middle | move to x = 1, in Å | moments at x = 0 and 1, in μB", "nearest_atoms": ["B1 | -1.28 -1.28 -1.28 | 0.02 0.01 0.02 | 0.00 -0.14", "B2 | -1.29 1.28 1.28 | 0.00 -0.05 0.00 | 0.00 0.42", "B3 | 1.29 -1.29 1.29 | -0.02 0.01 -0.02 | 0.00 -0.14", "B4 | 1.29 1.29 -1.29 | 0.00 -0.05 0.00 | 0.00 0.42", "As1 | -2.38 -0.02 2.38 | -0.02 0.02 0.02 | 0.00 0.05", "As2 | 2.38 -0.02 -2.38 | 0.02 0.02 -0.02 | 0.00 0.05", "B5 | -3.59 1.20 3.59 | -0.01 -0.01 0.01 | 0.00 0.03", "B6 | 3.59 1.20 -3.59 | 0.01 -0.01 -0.01 | 0.00 0.03", "As3 | -4.78 0.00 4.78 | -0.01 0.00 0.01 | 0.00 0.01", "As4 | 4.78 0.00 -4.78 | 0.01 0.00 -0.01 | 0.00 0.01"]}, "curves_in_HSE06": {"columns": "x | Q in u½Å | the cell's energy in eV above its own minimum, of v_As(+1) | of v_As(0). Brackets mark a point that the curve leaves out, as one charge's electrons are changing their state there or before it, and a dash one that wasn't obtained.", "points": ["-6.40 | -5.34 | 2.590 | –", "-4.66 | -3.89 | 1.394 | (1.565)", "-3.03 | -2.53 | 0.596 | 1.013", "-1.45 | -1.21 | 0.139 | 0.381", "0.00 | 0.00 | 0.000 | 0.064", "0.25 | 0.21 | 0.004 | 0.036", "0.50 | 0.42 | 0.016 | 0.016", "0.75 | 0.63 | 0.037 | 0.004", "1.00 | 0.83 | 0.066 | 0.000", "2.48 | 2.07 | 0.407 | 0.141", "4.05 | 3.38 | 1.087 | 0.601", "5.65 | 4.72 | 2.113 | 1.400", "7.33 | 6.12 | 3.546 | 2.600"]}, "host_crystal": {"primitive_cell_Å": ["2.3922 -2.3922 0.0000", "-2.3922 0.0000 -2.3922", "2.3922 2.3922 0.0000"], "supercell_matrix": [[-3, 0, 3], [-3, 0, -3], [-3, -6, -3]], "nearest_image_Å": 14.4, "means_over_directions_in_r²SCAN": {"optical_permittivity": 9.33, "static_permittivity": 9.39, "mean_longitudinal_optical_phonon_meV": 87}, "masses_of_one_band_and_valley_in_HSE06": {"electron": {"density_of_states": 0.35, "harmonic_mean": 0.28}, "hole": {"density_of_states": 0.47, "harmonic_mean": 0.22}}}, "notes_on_the_results": {"notes_with_values_in_HSE06_unless_they_name_another_method": ["The search for starts, in HSE06 or r²SCAN, met a state well under its own lowest v_As(+1), at this charge or another, in which the host had rearranged further or another defect had formed. That state wasn't taken as a start.", "The search for starts, in HSE06 or r²SCAN, met a state well under its own lowest v_As(0), at this charge or another, in which the host had rearranged further or another defect had formed. That state wasn't taken as a start."]}, "run_times": ["HSE06 relaxation and search for lower electronic states in our DFT code, 3 runs (215 atoms): 27 to 33 s each on one H100.", "HSE06 in our DFT code: both charges' relaxations, the points of both curves, and the searches for lower electronic states (215 atoms): 272 s on one H100.", "HSE06 relaxation of the perfect supercell, and band edges in the primitive cell, in our DFT code (216 atoms): 12 s on one H200.", "HSE06 electron–phonon couplings with the band edges in our DFT code (215 atoms): 168 s on one H100.", "DD-r²SCAN in our DFT code: both charges' relaxations, the points of both curves, and the searches for lower electronic states (215 atoms): 415 s on one H100.", "DD-r²SCAN relaxation of the perfect supercell, and band edges in the primitive cell, in our DFT code (216 atoms): 22 s on one H200.", "HISS in our DFT code: both charges' relaxations, the points of both curves, and the searches for lower electronic states (215 atoms): 348 s on one H100.", "HISS relaxation of the perfect supercell, and band edges in the primitive cell, in our DFT code (216 atoms): 29 s on one H200.", "r²SCAN in our DFT code: both charges' relaxations, the points of both curves, and the searches for lower electronic states (215 atoms): 4,213 s on 32 vCPUs (Intel Xeon).", "r²SCAN relaxation of the perfect supercell, and band edges in the primitive cell, in our DFT code (216 atoms): 34 s on 32 vCPUs (AMD EPYC)."]}